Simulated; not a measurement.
{"material": "amorphous Y₀.₇Ti₀.₃O₁.₆₅ on 4H-SiC", "family": "amorphous insulators on GaN and silicon carbide", "design": {"channel": "4H-SiC", "host": "Y", "guest": "Ti", "share": 0.3, "nitrogen": 0}, "what": "band alignment of amorphous Y₀.₇Ti₀.₃O₁.₆₅ on 4H-SiC(0001)", "method": "The line-up is the mean of 10 stacks in r²SCAN, and the insulator's edges are the median of 6 vibrating cells in dielectric-dependent PBE0. All were quenched with the learned potential PET-MAD. The channel's edges are HSE06's, with spin–orbit coupling. The code is our DFT code, but for the channel's lattice and spin–orbit shift and the permittivity, which are VASP's. The interfaces are abrupt, with no interlayer. A stack has a gap if r²SCAN gives it over 0.3 eV at its one k-point. The others are averaged in, and the barriers are unsound if they are the majority. The optical permittivity is from r²SCAN in VASP.", "check_against_measurements": {"summary": "Barriers for holes were compared with 18 photoemission values from three groups, mostly of simple oxides on GaN. A change of insulator within one group's values was 0.63 eV off, against 1.03 eV for predicting no change, but among the metal oxides alone it was hardly better than predicting no change. Barriers for electrons failed the same check (1.6 eV off, no better than no change), and oxynitrides, the interface's own dipole and the other properties are unchecked.", "properties": {"barrier for holes": {"bar": "missed, with an error in a change of 0.63 eV, where 0.5 was allowed and predicting no change gives 1.03", "least_change_taken_as_resolved": "0.65 eV"}}, "failed": {"barrier for electrons": "an error in a change of 1.63 eV, against a bar of 0.50 and 1.60 for predicting no change"}}, "caveats": ["The hybrid's gaps of these glasses can miss those of real films by about 2 eV either way. Silica's is 9.9 eV against a measured 8.9 (Afanas'ev and Stesmans, 2000), and MgO's barriers on GaN are 2.3 eV for holes and 0.1 for electrons, against a measured 1.2 and 2.8 (Supardan and colleagues, 2019)."], "caution": "Some of these results are doubtful; see the notes after them.", "percent_of_stacks_with_a_gap": 100.0, "channel_gap_ev": 3.137, "values": {"electron_barrier_ev": -0.133, "hole_barrier_ev": 2.52, "insulator_gap_ev": 5.525, "density_g_cm3": 4.665, "optical_permittivity": 4.083}, "standard_errors_of_sampling": {"electron_barrier_ev": 0.096, "hole_barrier_ev": 0.079, "insulator_gap_ev": 0.076, "density_g_cm3": 0.045, "optical_permittivity": 0.031}, "definitions": "The barrier for holes is the channel's valence edge less the insulator's, and that for electrons is the insulator's conduction edge less the channel's. By our own rule, the glass's valence edge passes over one filled level for every 20 anions, which in oxides usually puts it 0.2 to 0.7 eV under the highest, and with nitrogen can put it further. Its conduction edge passes over up to as many empty levels that are spread over fewer than ten atoms.", "notes_on_the_results": {"known_limit": "Against 12 measured cases on GaN and SiC, ten of this method's conduction edges were within about 0.8 eV, as often high as low. MgO's was about 3 eV too low, and that of an oxide of Al and Ti 1.5 eV too high. So a change in the barrier for electrons between insulators was no better than predicting none. "}, "run_times": ["r²SCAN and HSE06 on the channel's crystal in our DFT code (8 atoms): 8 s on 16 vCPUs (Intel Xeon).", "melt, quench and vibrations of the glass with PET-MAD, 6 runs (98 atoms): 1,587 to 1,662 s each on 4 vCPUs (AMD EPYC).", "r²SCAN relaxation of the glass in our DFT code, 6 runs (98 atoms): 84 to 285 s each on 16 vCPUs (AMD EPYC).", "levels of the glass in our DFT code, once with HSE06 and twice with dielectric-dependent PBE0, 6 runs (98 atoms): 215 to 351 s each on 16 vCPUs (AMD EPYC).", "melt and quench of the insulator on the channel with PET-MAD, 10 runs (278 atoms): 615 to 1,446 s each on 16 vCPUs (AMD EPYC, Intel Xeon).", "r²SCAN relaxation of the stack in our DFT code, 10 runs (374 atoms): 202 to 395 s each on 16 vCPUs (AMD EPYC)."]}